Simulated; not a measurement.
{"film": "amorphous In–Ga oxide (In:Ga = 1:2)", "defect": "one H in an oxygen vacancy", "method": "Plane-wave PAW DFT in VASP 6.6.1, with the potentials In_d, Ga_d_GW, Zn, O and H, at 450 eV, in a periodic amorphous cell of about 72 metal atoms, made self-consistent at the one k-point (¼, ¼, ¼). Each run begins with a rough one in PBEsol, which in a charged cell gives a BRMIX warning, as it starts from neutral atoms. Every run is a single point at a structure that r²SCAN relaxed in our DFT code, in a cell that a learned potential had quenched. A defect's structure is a minimum from a search about one site. It needn't be the lowest there, nor its charge the stable one. The cell has one defect for about 100 O, and a uniform background cancels any charge. Its O are matched to the perfect film's by the least movement, which also names any vacant site, and a distance from the defect is from the nearest of that site and its H. r²SCAN and LAK are meta-GGAs, and HSE06 is a screened hybrid. A quadrupole coupling, as NMR sees it, is C_Q = eQV_zz/h, where V_zz is the largest principal value in size of the electric field gradient at the nucleus, with the atoms at rest and no spin. η is that tensor's asymmetry, from 0 to 1, and near 1 the sign of C_Q means little. Q is 2.85783 for ²H, −25.58 for ¹⁷O, 772 for ¹¹⁵In, 107 for ⁷¹Ga and 122 for ⁶⁷Zn, in mb (Pyykkö, Mol. Phys. 116, 1328, 2018), the last good to 8%. The cores are frozen, so their polarisation is left out. The atoms described are any H, any hydroxyl's O, the nearest metal to any H on metal and, where electrons are trapped, the nearby metal or pair of metals whose spheres gain most s electrons in r²SCAN. Beside an H, those must also match the metals that hold the electrons in our DFT code. If that leaves no O or no metal, the most changed one is added, which is that within 4 Å whose 1s level the defect moves most, up or down. In, Ga and Zn count as bonded to O within 2.65, 2.35 and 2.5 Å, and to H within 2.45, 2.2 and 2.25, and H to O within 1.3.", "film's_making": "The film is modelled by 8 cubic, periodic and stoichiometric cells of 180 atoms, with no surface and no hydrogen of their own. A learned potential cooled each from a melt, at 10 K/ps from 1,900 to 700 K, at no pressure. r²SCAN relaxed the cells to zero pressure, though a cube keeps a shear stress of about 1 GPa, and aged them: it put a vacancy (neutral, and +2) or a proton at each O, or a hydride beside each metal atom, relaxed, undid that and relaxed again, and kept any form that was over 0.04 eV lower with no O–O or metal–metal bond. A wider search can still find lower ones. A sputtered or ALD film isn't made so, and its structure may differ.", "known_errors": "Against PySCF's r²SCAN with all electrons in 11 small molecules, the gradients at In, Ga and Zn were on average 10 to 12% too small with the usual potentials, and 2 to 4% with semicore ones, which free the next s and p shells. With either they were about 4% too small at O, and 3% too large at H. In four cells of amorphous InGaZnO₄, semicore potentials raised In's by 10%, Ga's by 9% and Zn's by 4%. No value here is corrected for that. In five defects' cells with the usual potentials, a cutoff of 600 eV or four k-points moved an element's in r²SCAN by under 1% on average. No larger cell was tried, and no second code has repeated a film.", "lab_check": "Against seven measured couplings of Zn, Ga and O in crystalline oxides and hydroxides, r²SCAN's median miss was 20%, which misses our bar of 15%, LAK's 20% and HSE06's 18%. r²SCAN's were 20 to 26% too small at three Ga, 43% at the one Zn, and up to 17% too large at three O. With semicore potentials, which we tried afterwards, its median miss was 18%. We found none at In or H, or in a film.", "series": "Quadrupole couplings: single H atoms in oxygen vacancies in amorphous In–Ga oxide (In:Ga = 1:2)", "cell": {"name": "cell 1, site 140", "atoms_with_no_defect": "In24 Ga48 O108", "side_Å": 13.02, "film's_density_g/cm³": 5.82}, "charge": "+1", "hydrogen_is": "H on metal", "metals_about_the_vacant_site_in_the_perfect_film": "In2Ga2", "atoms_within_4_Å_of_the_defect_or_described_below,_by_their_numbers_in_this_cell,_xyz_in_Å": "the vacant site: -0.31 -0.36 0.19; H 179: 0.00 0.00 0.00; Ga 55: -0.68 -1.09 -1.36; In 5: 1.67 0.75 0.27; O 88: -2.13 -1.33 -0.06; Ga 24: -2.27 0.04 1.13; O 131: 0.31 -2.60 -0.55; O 178: -1.24 -0.52 2.51; O 111: -1.39 0.98 -1.90; In 23: 0.29 -1.84 2.42; O 78: 0.91 -0.99 -2.44; O 150: 1.55 1.70 -1.61; O 130: -1.94 1.86 1.05; O 98: 1.71 -0.24 2.34; O 138: 2.72 -1.04 -0.28; Ga 47: 0.10 1.75 -2.74; Ga 33: 2.05 -2.42 -1.34; O 133: 1.86 2.40 1.63; In 22: -1.69 2.97 -0.67; O 157: -1.96 -1.90 -2.57; O 83: 2.01 -2.92 2.05", "about_this_form": ["The film doesn't go back once this defect is undone, so its changes include a lasting rearrangement."], "nuclei": [{"nucleus": "²H of atom 179", "is": "an H on metal", "neighbours_(and_how_many_O_each_metal_has)": "In at 1.85 Å (4 O), Ga at 1.87 Å (5 O); nearest O at 2.51 and 2.56 Å", "C_Q_MHz": {"r²SCAN": 0.055, "LAK": 0.056, "HSE06": 0.057}, "η": {"r²SCAN": 0.32, "LAK": 0.32, "HSE06": 0.32}}, {"nucleus": "¹⁷O of atom 178", "is": "the most changed O within 4 Å", "neighbours_(and_how_many_O_each_metal_has)": "Ga at 1.81 Å (4 O), Ga at 1.90 Å (6 O), In at 2.02 Å (5 O)", "from_the_defect_Å": 2.5, "in_the_perfect_film": "Ga at 1.84 Å (5 O), Ga at 1.88 Å (5 O), In at 2.04 Å (5 O)", "moved_from_there_Å": 0.27, "in_the_perfect_film_in_r²SCAN": {"C_Q_MHz": 4.64, "η": 0.31}, "C_Q_MHz": {"r²SCAN": 5.44, "LAK": 5.06, "HSE06": 5.68}, "η": {"r²SCAN": 0.07, "LAK": 0.06, "HSE06": 0.08}}, {"nucleus": "¹¹⁵In of atom 5", "is": "the nearest metal to an H on metal", "neighbours": "O at 2.10, 2.14, 2.15 and 2.29 Å; H at 1.85 Å; nearest metal Ga at 3.08 Å", "from_the_defect_Å": 1.85, "in_the_perfect_film": "O at 2.06, 2.15, 2.16, 2.21 and 2.23 Å; nearest metal Ga at 3.06 Å", "moved_from_there_Å": 0.11, "in_the_perfect_film_in_r²SCAN": {"C_Q_MHz": 267, "η": 0.52}, "C_Q_MHz": {"r²SCAN": 117, "LAK": 116, "HSE06": 125}, "η": {"r²SCAN": 0.35, "LAK": 0.36, "HSE06": 0.33}}], "other_atoms_within_4_Å": {"columns": "the atom (and its neighbours), its distance from the defect in Å, C_Q in MHz in the perfect film in r²SCAN, the same here in r²SCAN, LAK and HSE06, and η here in r²SCAN", "rows": ["Ga 55 (5 O and 1 H, was 5 O) 1.76 15.8 14.4 14.7 -14.9 0.97", "O 88 (InGa2, was In2Ga) 2.08 5.22 4.34 4.10 4.48 0.39", "Ga 24 (4 O, was 5 O) 2.21 -13.6 13.8 13.9 14.2 0.93", "O 131 (Ga3) 2.44 3.98 3.25 3.04 3.40 0.11", "O 111 (InGa3) 2.56 -2.91 -2.69 -2.52 -2.80 0.74", "In 23 (5 O) 2.74 379 479 472 503 0.65", "O 78 (Ga3) 2.78 -5.77 5.42 5.16 5.56 0.98", "O 150 (InGa2) 2.80 4.15 5.13 4.85 5.30 0.53", "O 130 (InGa2) 2.88 5.35 5.37 5.01 5.55 0.31", "O 98 (In2Ga2) 2.91 -2.90 -2.97 -2.82 -3.07 0.32", "O 138 (InGa3, was InGa2) 2.92 4.97 -3.21 -3.07 -3.34 1.00", "Ga 47 (4 O, was 5 O) 3.25 -11.8 14.3 14.3 14.8 0.96", "Ga 33 (5 O, was 4 O) 3.44 -18.9 -18.5 -18.7 -19.2 0.42", "O 133 (InGa2) 3.45 5.33 5.71 5.29 5.97 0.42", "In 22 (5 O) 3.48 356 388 383 405 0.45", "O 157 (InGa2) 3.57 5.97 5.13 4.75 5.35 0.28", "O 83 (In2Ga) 3.92 5.37 6.00 5.54 6.29 0.55"]}, "run_times": ["r²SCAN ground state, with core levels and field gradients, in VASP, 2 runs (180 atoms): 533 to 865 s each on 16 vCPUs (AMD EPYC, Intel Xeon).", "LAK ground state, with core levels and field gradients, in VASP (180 atoms): 837 s on 16 vCPUs (Intel Xeon).", "HSE06 ground state, with core levels and field gradients, in VASP (180 atoms): 4,257 s on 16 vCPUs (AMD EPYC)."]}